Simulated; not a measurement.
{"material": "amorphous Hf₈₈Si₁₂ oxide", "family": "amorphous high-κ oxides", "design": {"base": "Hf", "second": "Si", "second_percent": 12, "third": null, "third_percent": 0, "fourth": null, "fourth_percent": 0, "nitrogen": 0}, "nominal_atomic_percent": {"Hf": 29.33, "O": 66.67, "Si": 4.0}, "method": "One cell of this glass, which learned potentials quenched from the melt and DFT then relaxed. One cell's values scatter about the glass's. Springs kept the hot anions from pairing. So fast a quench leaves more disorder than a real glass has, and the composition may really crystallise or unmix. VASP then calculated the cells in r²SCAN+rVV10 at one k-point, without spin. A cell counts as relaxed if no force is over 0.15 eV/Å. A learned potential proposes how the ions follow a strain or a field, and directions in which it slides are pinned. That can leave one cell's modulus a fifth too high. The moduli are Voigt's averages, an upper bound. Neighbours are counted within 1.32 times the cation's usual distance to its three nearest anions, and their means are over the cations. The mean bond length averages each kind of bond's median. The formation energy is from the elements' crystals and molecules, whose runs had their own cutoff and k-meshes, with no correction. The electrons' responses are plain r²SCAN's. The spectrum is of independent electrons on a finer mesh, with the empty bands raised by HSE06's shift. Tauc's line is fitted where α is 30,000 to 200,000 per cm, and no gap is given where it ends well below the cells' lowest transitions. The index is at 633 nm, from ε∞ in a finite field, with that spectrum's dispersion.", "check_against_measurements": {"summary": "Against measurements on dense films and bulk glasses of oxides and oxynitrides, this method's mean error, and its root-mean-square error in a change, were: density 1% low and 5% (45 cases); Young's modulus 18% low and 21% (29 cases); index 1% high and 3% (34 cases); dielectric constant κ 3% low and 37% (76 cases); Tauc gap 13% low and 23% (31 cases, and 1 with no value). Over amorphous materials of all sorts, they were 1% high and 2% for 50 bond lengths, and 1% high and 13% for 53 coordination numbers. No formation energy or thermal conductivity was compared.", "properties": {"density": {"bar": "met", "least_change_taken_as_resolved": "12%"}, "Young's modulus": {"bar": "missed, with an error in a change of 21% (23% among films), against a bar of 11% and 64% for predicting no change", "least_change_taken_as_resolved": "26%"}, "refractive index": {"bar": "missed, with an error in a change of 4.1% among films, against a bar of 3.5% and 19% for predicting no change", "least_change_taken_as_resolved": "7%"}, "dielectric constant κ": {"bar": "missed, with an error in a change of 37% (45% among films), against a bar of 15% and 90% for predicting no change", "least_change_taken_as_resolved": "57%"}, "Tauc gap": {"bar": "missed, with an error in a change of 23%, against a bar of 9% and 39% for predicting no change", "least_change_taken_as_resolved": "26%"}, "mean bond length": {"bar": "missed, with an error in a change of 2.7% among films, against a bar of 2% and 22% for predicting no change", "least_change_taken_as_resolved": "4%"}, "mean coordination number": {"bar": "missed, with an error in a change of 13% (15% among films), against a bar of 10% and 69% for predicting no change", "least_change_taken_as_resolved": "17%"}}}, "atoms_in_the_cell": {"Hf": 29, "O": 66, "Si": 4}, "density_g_per_cm3": 8.497, "youngs_modulus_gpa": 119.042, "mean_coordination": 5.939, "mean_bond_length_angstrom": 2.057, "formation_energy_ev_per_atom": -3.616, "static_dielectric_constant": 17.15, "refractive_index": 2.02, "tauc_gap_ev": 5.416, "bulk_modulus_gpa": 110.394, "shear_modulus_gpa": 45.082, "electronic_dielectric_constant": 3.968, "hse06_gap_between_levels_at_gamma_ev": 5.479, "failures": [], "structure_from_the_learned_potential": {"cubic_cell_side_angstrom": 10.785, "positions_angstrom": {"Hf": [[7.531, 0.278, 8.846], [6.591, 8.922, 0.37], [10.112, 9.707, 9.971], [8.669, 5.464, 6.544], [4.183, 4.022, 2.718], [1.438, 3.821, 6.788], [10.608, 4.705, 3.403], [7.401, 2.943, 0.7], [2.03, 9.302, 5.362], [2.795, 8.946, 10.378], [9.935, 2.771, 8.906], [10.204, 8.831, 6.795], [0.435, 6.261, 9.118], [8.337, 5.96, 0.532], [8.263, 7.532, 3.75], [4.752, 5.062, 10.35], [4.993, 9.768, 7.407], [1.377, 1.542, 2.771], [1.817, 1.337, 10.07], [7.544, 1.695, 5.96], [2.625, 6.753, 2.508], [3.711, 1.474, 5.139], [5.2, 3.997, 6.561], [0.14, 8.794, 2.73], [4.961, 7.092, 4.739], [7.213, 4.205, 3.8], [3.148, 7.087, 7.601], [3.858, 9.849, 2.257], [9.053, 0.821, 3.244]], "O": [[7.517, 7.443, 1.656], [10.332, 8.681, 0.792], [3.759, 5.686, 3.827], [8.137, 2.532, 4.16], [10.715, 2.399, 6.932], [3.244, 2.359, 3.268], [1.358, 7.938, 6.869], [7.321, 0.328, 4.332], [4.223, 8.065, 3.144], [6.455, 8.665, 4.437], [2.376, 10.462, 3.592], [1.466, 5.134, 2.406], [8.928, 5.194, 4.564], [0.752, 10.547, 6.797], [2.107, 8.495, 1.528], [8.803, 3.648, 10.272], [3.579, 8.885, 8.516], [6.709, 0.039, 7.008], [8.431, 4.593, 2.031], [5.913, 9.919, 9.3], [1.71, 7.784, 3.946], [6.326, 1.818, 10.012], [10.548, 2.666, 3.159], [4.813, 0.047, 3.959], [1.455, 1.598, 5.08], [6.099, 9.99, 2.101], [8.208, 1.462, 1.598], [3.821, 8.309, 5.978], [1.989, 5.421, 7.849], [0.006, 9.199, 4.871], [6.056, 3.536, 2.161], [10.317, 1.073, 9.833], [4.981, 3.645, 8.619], [5.266, 3.87, 4.446], [3.7, 1.302, 9.108], [9.087, 9.998, 8.065], [6.617, 4.95, 10.759], [4.248, 3.167, 0.158], [3.073, 0.039, 0.697], [8.861, 9.369, 3.185], [10.11, 4.885, 7.837], [6.09, 8.075, 7.286], [10.28, 7.935, 8.729], [2.174, 7.096, 9.709], [0.717, 4.631, 5.169], [8.148, 10.113, 10.572], [7.274, 3.883, 6.108], [1.512, 2.223, 0.96], [4.428, 5.861, 6.412], [10.017, 6.901, 2.96], [7.207, 7.396, 9.818], [3.957, 5.593, 1.263], [4.852, 6.521, 8.946], [7.133, 5.758, 7.782], [1.216, 3.011, 8.97], [8.908, 7.422, 5.972], [5.481, 1.967, 6.069], [3.445, 10.726, 6.334], [1.32, 10.136, 9.694], [10.202, 5.894, 10.703], [8.277, 1.986, 7.888], [3.269, 3.19, 6.293], [0.024, 0.093, 2.471], [4.594, 8.622, 0.512], [6.683, 6.197, 4.203], [9.546, 0.8, 5.374]], "Si": [[6.259, 10.11, 3.735], [6.378, 7.008, 8.449], [0.213, 1.082, 6.023], [4.793, 2.329, 9.637]]}}, "structure_relaxed_by_dft": {"cubic_cell_side_angstrom": 10.743, "positions_angstrom": {"Hf": [[7.507, 0.276, 8.814], [6.575, 8.867, 0.354], [10.09, 9.677, 9.938], [8.645, 5.421, 6.444], [4.034, 4.021, 2.727], [1.456, 3.802, 6.826], [10.657, 4.701, 3.433], [7.27, 2.947, 0.691], [2.045, 9.326, 5.357], [2.758, 8.915, 10.343], [9.875, 2.802, 8.893], [10.169, 8.786, 6.763], [0.424, 6.228, 9.107], [8.246, 5.869, 0.428], [8.281, 7.452, 3.669], [4.597, 5.035, 10.273], [4.944, 9.783, 7.386], [1.36, 1.539, 2.76], [1.803, 1.368, 10.054], [7.542, 1.681, 5.939], [2.673, 6.737, 2.581], [3.78, 1.581, 5.141], [5.25, 4.044, 6.553], [0.221, 8.794, 2.74], [5.007, 7.129, 4.78], [7.118, 4.164, 3.738], [3.126, 7.079, 7.569], [3.852, 9.832, 2.238], [9.003, 0.834, 3.196]], "O": [[7.505, 7.366, 1.624], [10.367, 8.647, 0.786], [3.895, 5.706, 3.846], [8.049, 2.503, 4.097], [10.694, 2.381, 6.946], [3.255, 2.248, 3.234], [1.354, 7.925, 6.851], [7.313, 0.304, 4.326], [4.232, 8.057, 3.147], [6.491, 8.606, 4.378], [2.279, 10.329, 3.511], [1.752, 4.891, 2.612], [8.91, 5.107, 4.474], [0.766, 10.507, 6.769], [2.126, 8.424, 1.537], [8.671, 3.696, 10.21], [3.559, 8.866, 8.496], [6.707, 0.024, 6.982], [8.26, 4.565, 1.974], [5.9, 9.861, 9.271], [1.733, 7.724, 4.003], [6.255, 1.804, 9.945], [10.493, 2.678, 3.174], [4.791, 0.025, 3.962], [1.476, 1.592, 5.051], [6.102, 9.954, 2.077], [8.132, 1.467, 1.556], [3.818, 8.341, 5.976], [1.98, 5.418, 7.846], [0.017, 9.192, 4.848], [5.907, 3.519, 2.117], [10.277, 1.112, 9.833], [4.921, 3.632, 8.556], [5.176, 3.711, 4.446], [3.672, 1.229, 8.997], [9.081, 9.981, 8.028], [6.469, 4.92, 10.669], [4.097, 3.111, 0.088], [3.008, 0.082, 0.71], [8.869, 9.289, 3.151], [10.037, 4.882, 7.824], [6.046, 8.063, 7.224], [10.239, 7.907, 8.715], [2.18, 7.054, 9.692], [0.674, 4.65, 5.238], [8.127, 10.053, 10.53], [7.282, 3.838, 6.043], [1.453, 2.282, 0.967], [4.407, 5.874, 6.395], [10.101, 6.829, 2.958], [7.205, 7.339, 9.725], [3.919, 5.593, 1.259], [4.826, 6.515, 8.911], [7.035, 5.698, 7.647], [1.215, 3.062, 8.953], [8.918, 7.364, 5.913], [5.494, 1.973, 6.18], [3.44, 0.011, 6.284], [1.319, 10.129, 9.634], [10.17, 5.821, 10.697], [8.258, 1.992, 7.878], [3.277, 3.237, 6.295], [0.004, 0.113, 2.414], [4.568, 8.643, 0.507], [6.704, 6.126, 4.334], [9.523, 0.836, 5.333]], "Si": [[6.247, 10.062, 3.711], [6.336, 6.966, 8.367], [0.229, 1.091, 5.999], [4.725, 2.299, 9.543]]}}, "run_times": ["melt and quench on the learned potential PET-MAD-S 1.6 (with VASP's single points, to correct its pressure), 6 runs (99 atoms): 3,299 to 7,739 s each on 4 vCPUs (AMD EPYC, Intel Xeon).", "r²SCAN+rVV10 relaxation in VASP, 6 runs (99 atoms): 242 to 2,889 s each on 16 vCPUs (AMD EPYC, Intel Xeon).", "r²SCAN response to a field in VASP, 4 runs (99 atoms): 1,080 to 3,449 s each on 16 vCPUs (AMD EPYC, Intel Xeon).", "r²SCAN+rVV10 force constants in VASP, 4 runs (99 atoms): 465 to 648 s each on 16 vCPUs (AMD EPYC, Intel Xeon).", "r²SCAN+rVV10 elastic constants in VASP, 6 runs (99 atoms): 798 to 1,138 s each on 16 vCPUs (AMD EPYC, Intel Xeon).", "HSE06 levels in VASP, 4 runs (99 atoms): 181 to 252 s each on 16 vCPUs (AMD EPYC, Intel Xeon).", "r²SCAN optical spectrum in VASP, 4 runs (99 atoms): 606 to 772 s each on 16 vCPUs (AMD EPYC, Intel Xeon)."]}